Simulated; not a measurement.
{"formula": "Rh6Zn5Si", "space_group": "Immm", "property": "band gap", "method": {"name": "HSE06, without phonons or spin–orbit coupling", "program": "dft", "known_error": "In our tests HSE06 closed several narrow gaps, of up to 0.3 eV, and an optical one of 0.75 eV. A zero can also be false where the real crystal has a lower symmetry."}, "structure": {"cell": {"a": 4.191, "b": 5.974, "c": 12.57}, "sites": [["Rh", "4g", 0, 0.2652, 0], ["Rh", "8l", 0, 0.2418, 0.3397], ["Zn", "2b", 0, 0.5, 0.5], ["Zn", "4i", 0, 0, 0.1657], ["Zn", "4j", 0.5, 0, 0.3244], ["Si", "2c", 0.5, 0.5, 0]], "relaxed_in": "r²SCAN", "starting_structure": "a guess, made by putting other elements into another crystal's structure, and relaxing or resizing it with learned potentials"}, "values": {"band_gap_eV": 0.0}, "ground_state": {"method": "r²SCAN", "program": "dft", "energy_above_hull_meV_per_atom": 0, "band_gap_eV": 0.0, "magnetic_order": "none"}, "run_times": {"this_property": ["HSE06 single point with band energies (12 atoms, 135 k-points, bands at 8 k-points): 49 s on 16 vCPUs (AMD EPYC)."]}}